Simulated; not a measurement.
{"formula": "Nb2Rh5Si", "space_group": "Pbam", "property": "plasma frequency and Fermi velocity", "method": {"name": "r²SCAN", "program": "The DFT code and BoltzTraP2 26.3.1", "known_error": "In our tests on 28 metals, its plasma frequencies missed the measured ones by 13% in the median and were mostly too high, most of all in the magnets Fe and FeSn, at 1.7 and 2.6 times the measured."}, "notes": ["BoltzTraP2 interpolated the bands from 1065 irreducible k-points. The sums over the Fermi surface are at 300 K, without spin–orbit coupling. The plasma frequency is Drude's, unscreened. All electrons are taken to have one mean free path λ, which isn't calculated. Correlations that make electrons heavier are left out."], "structure": {"cell": {"a": 5.45, "b": 10.625, "c": 3.974}, "sites": [["Nb", "4g", 0.1762, 0.142, 0], ["Rh", "2b", 0, 0, 0.5], ["Rh", "4g", 0.1814, 0.3973, 0], ["Rh", "4h", 0.0695, 0.7399, 0.5], ["Si", "2d", 0, 0.5, 0.5]], "relaxed_in": "r²SCAN", "starting_structure": "a calculated one from the Alexandria database"}, "values": {"plasma_frequency_eV": 2.52, "rms_fermi_velocity_1e5_m_per_s": 2.06, "resistivity_times_mean_free_path_1e-16_ohm_m2": 18.1, "lowest_plasma_frequency_eV": 2.4, "highest_plasma_frequency_eV": 2.69, "resistivity_times_mean_free_path_along_best_axis_1e-16_ohm_m2": 17.1, "resistivity_times_mean_free_path_along_worst_axis_1e-16_ohm_m2": 19.7}, "ground_state": {"method": "r²SCAN", "program": "dft", "energy_above_hull_meV_per_atom": 45, "magnetic_order": "none"}, "notes_on_the_results": {"notes": ["The plasma frequency is 2.69 eV along a, 2.46 along b and 2.40 along c, with a root mean square of 2.52. On their own k-mesh, these sums have 0.83 states per eV and atom at the Fermi level.", "The resistivity times λ is 17.1 × 10⁻¹⁶ Ω m² along a, 17.7 along c and 19.7 along b, with a harmonic mean of 18.1."]}, "run_times": {"this_property": ["r²SCAN single point with band energies, 8 runs (16 atoms, 192 k-points): from 13 s (bands at 64 k-points) to 63 s (bands at 320 k-points) on 16 vCPUs (Intel Xeon), summing to 4.9 min.", "BoltzTraP2, band interpolation and Boltzmann transport, 4 runs (16 atoms): from 3 s (11 bands, 64 irreducible k-points) to 8 s (12 bands, 1,065 irreducible k-points) on 4 vCPUs (Intel Xeon), summing to 18 s.", "Together these used 80 vCPU-minutes."]}}